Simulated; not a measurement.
{"formula": "BaTiO3", "space_group": "P4mm", "property": "piezoelectric response", "method": {"name": "r²SCAN, from the Berry phases and stresses of strained cells, the Born charges and the vibrations at Γ, at 0 K", "program": "dft", "known_error": "In our tests of r²SCAN on three crystals like wurtzite, d₃₃ was 2 to 20% from the measured one, and a soft crystal's coefficients, or those whose electrons' and atoms' parts largely cancel, can be much further off."}, "notes": ["The remaining notes are on the crystal's structure and ground state.", "The gap in r²SCAN is typically 20 to 30% too narrow, by our tests."], "structure": {"cell": {"a": 3.972, "c": 4.113}, "sites": [["Ba", "1a", 0, 0, 0], ["Ti", "1b", 0.5, 0.5, 0.4819], ["O", "1b", 0.5, 0.5, 0.0391], ["O", "2c", 0.5, 0, 0.5221]], "relaxed_in": "r²SCAN", "starting_structure": "a measured one from the Crystallography Open Database"}, "values": {"largest_longitudinal_e_C_per_m2": null, "largest_longitudinal_d_pC_per_N": null, "largest_shear_d_pC_per_N": null, "size_of_hydrostatic_d_pC_per_N": null, "largest_longitudinal_g_mV_m_per_N": null, "largest_thickness_coupling_k2_percent": null, "largest_shear_thickness_coupling_k2_percent": null, "largest_clamped_film_e31f_C_per_m2": null, "largest_harvesting_figure_GPa": null, "e_C_per_m2": null, "d_pC_per_N": null}, "measured": ["The measured piezoelectric coefficient d₃₃ is 90 pC/N, along c, at room temperature, on a single crystal (quoted by Li et al., Journal of Applied Physics, 2005)."], "ground_state": {"method": "r²SCAN", "program": "dft", "energy_above_hull_meV_per_atom": 0, "magnetic_order": "none"}, "notes_on_the_results": {"notes": ["No reliable coefficients were found. A vibration at Γ is imaginary, at 129i cm⁻¹, so in r²SCAN the crystal would distort, unless zero-point motion or heat holds it. The response to a strain is given only at a minimum. That vibration's kinetic energy is 54% O and 46% Ti. Moving the atoms along the vibration at 129i cm⁻¹ would lower the space group to Cm or Pm, or further, depending on how its components are combined."]}, "run_times": {"this_property": ["r²SCAN DFPT Γ-point phonons, permittivity and Born charges with their ground state (5 atoms, 250 k-points, 360-point k-mesh for the field's response in a reduced basis): 2.4 min on 4 vCPUs (Intel Xeon)."]}}